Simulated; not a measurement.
{"formula": "Sr2ZnPtO6", "space_group": "R-3", "property": "Bader charges", "method": {"name": "r²SCAN, with Bader's analysis of the density", "program": "our DFT code", "known_error": "In our tests on over 100 crystals, our DFT code's and VASP's mean charges of an element differed by 0.01 e in the median, and by about 0.3 e at most, in perchlorates, where our DFT code's match a calculation with all the electrons."}, "notes": ["A Bader charge is not an oxidation state: in a salt it's usually smaller, and in an alloy it also counts how the atoms share the space.", "Our own script averages the atoms' charges, and gives any maximum of the density on a bond between two like atoms of a non-metal or metalloid to those atoms.", "Electrons between the atoms, as in an electride, count as an atom's unless the density has a maximum there.", "The values leave out spin–orbit coupling.", "The remaining notes are on the crystal's structure and ground state.", "Without a U, r²SCAN can turn an insulating oxide or halide with moments into a metal.", "The magnetic orders were compared without spin–orbit coupling, which is strong on Pt, and can change which is lowest.", "r²SCAN can give a metal moments that are too large, or that the real one lacks, and can choose the wrong order."], "caution": "The crystal's structure or ground state is in some doubt; see the notes after the results.", "structure": {"cell": {"a": 5.643, "c": 13.498}, "sites": [["Sr", "6c", 0, 0, 0.2498], ["Zn", "3a", 0, 0, 0], ["Pt", "3b", 0, 0, 0.5], ["O", "18f", 0.0101, 0.4522, 0.2488]], "relaxed_in": "r²SCAN", "starting_structure": "a calculated one from the Open Quantum Materials Database"}, "values": {"mean_charges_e": {"Sr": 1.64, "Zn": 1.45, "Pt": 1.92, "O": -1.11}, "mean_basin_volumes_Å3": {"Sr": 15.7, "Zn": 8.0, "Pt": 10.9, "O": 12.3}}, "ground_state": {"method": "r²SCAN", "program": "our DFT code", "energy_above_hull_meV_per_atom": 34, "magnetic_order": "ferromagnetic"}, "notes_on_the_results": {"notes": ["The remaining notes are on the crystal's structure and ground state.", "By the formula's charges, its Pt has four 5d electrons, and in an octahedron spin–orbit coupling usually leaves such an ion with no moment (J = 0). So the real crystal may well have no moments on Pt, and no order of them. In our tests K₂OsBr₆ and Ba₂YIrO₆ kept their moments even with the coupling, though both are really non-magnetic (Warzanowski et al., doi:10.1103/PhysRevB.108.125120, 2023; and Hammerath et al., arXiv:1707.06027, 2017)."]}, "run_times": {"this_property": ["Our DFT code, r²SCAN single point with Bader charges (10 atoms, 784 k-points, spin-polarised): 34 s on 16 vCPUs (AMD EPYC)."]}}